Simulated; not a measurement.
{"formula": "LaIr2Ga2", "space_group": "P4/nmm", "property": "Mössbauer parameters", "of": {"nucleus": "193Ir"}, "method": {"name": "r²SCAN", "program": "dft", "known_error": "These runs use's own PAW data, which differ from the ground state's."}, "notes": ["Spin–orbit coupling is left out, which can move the gradients at and beside Ir. In our tests it moved some heavy elements' by next to nothing, and Bi's in Bi₂Se₃ by over half."], "structure": {"origin_choice": 2, "cell": {"a": 4.311, "c": 10.186}, "sites": [["La", "2c", 0.25, 0.25, 0.2397], ["Ir", "2a", 0.75, 0.25, 0], ["Ir", "2c", 0.25, 0.25, 0.6297], ["Ga", "2b", 0.75, 0.25, 0.5], ["Ga", "2c", 0.25, 0.25, 0.8763]], "relaxed_in": "r²SCAN", "starting_structure": "a calculated one from the Open Quantum Materials Database"}, "values": {"sites": {"Ir1": {"isomer_shift_mm_per_s": 0.0, "quadrupole_splitting_mm_per_s": 4.63, "Vzz_1e21_V_per_m2": 30.0, "asymmetry": 0, "Vzz_axis": "along c"}, "Ir2": {"isomer_shift_mm_per_s": 1.07, "quadrupole_splitting_mm_per_s": -2.33, "Vzz_1e21_V_per_m2": -15.1, "asymmetry": 0, "Vzz_axis": "along c (towards a neighbouring Ga)"}}, "mean_isomer_shift_mm_per_s": 0.53}, "ground_state": {"method": "r²SCAN", "program": "dft", "energy_above_hull_meV_per_atom": 0, "magnetic_order": "none"}, "notes_on_the_results": {"notes": ["The parameters are for atoms at rest. Velocities are for the γ ray of 73 keV. The splitting has the sign of eQVzz, for the ground level's tabulated quadrupole moment Q of +751 mb (Stone, IAEA, INDC(NDS)-0833, 2021). A site's number counts its element's sites in the structure's order.", "By Löwdin's projections in the DFT code, Ir1's d orbitals hold 8.09 electrons, and dxy + dx²−y² − (dxz + dyz)/2 − dz² is −0.18, with z along the axis of Vzz; Ir2's d orbitals hold 8.19 electrons, and dxy + dx²−y² − (dxz + dyz)/2 − dz² is 0.00, with z along the axis of Vzz. These counts move charge from anions to cations, so they compare only between sites with like neighbours, and to about 0.03 electron. A positive imbalance makes Vzz more positive, but uneven p orbitals, which aren't counted, often outweigh it.", "The isomer shift is against Ir metal, from the density at the nucleus by a straight line that is fitted to the measured shifts of 7 sites. So few sites make the known error itself unsure, and five of them are complex ions, which we calculated in salts of our own choice."]}, "run_times": {"this_property": ["r²SCAN single point with electric field gradients (10 atoms, 2,048 k-points): 98 s on 4 vCPUs (Intel Xeon).", "r²SCAN single point with electric field gradients on a coarser k-mesh as a check (10 atoms, 968 k-points): 45 s on 4 vCPUs (Intel Xeon).", "r²SCAN single point (10 atoms, 486 k-points): 30 s on 4 vCPUs (AMD EPYC).", "Together these used 12 vCPU-minutes."]}}